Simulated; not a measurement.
{"material": "AlN with Er on 16.7% of the cation sites, stress-free", "series": ["AlN with 8 X on cation sites, in a cell of 48 formula units, stress-free: the element X changes", "AlN with n Er on cation sites, in a cell of 48 formula units, stress-free: the number n changes"], "method": "Plane-wave PAW DFT in our DFT code, with static nuclei, in a neutral periodic cell of 48 formula units, Al40Er8N48. Structures were searched with the learned potential PET-MAD, which also proposed the steps, and relaxed on r²SCAN+rVV10's forces at the k-point (¼, ¼, ¼). Values in r²SCAN, PBEsol and LDA are each relaxed again in that functional, on its own lattice, and HSE06's are single points on the r²SCAN+rVV10 structures. Energies, gaps and charges are taken on four k-points that include Γ, after a search for lower electronic states, which also tries spin in the main method, and in the others if the gap is narrow. A gap is between the last filled and the first empty level there, a defect's included. The smooth cutoff is centred at 570 eV, or 510 eV in HSE06. The cell's size and c/a are free, and it keeps its hexagonal or cubic shape. The cations are in one fixed quasi-random arrangement. The 4f shell of Er is held in the core. Coordinations are Hoppe's effective ones, with their weighted bond lengths. The layered structure is the wurtzite's own cell, relaxed with each column's mean buckling held at zero, so it needn't be a minimum. Rock salt and zinc blende have a quasi-random arrangement of their own. Two cells' levels are lined up by the mean electrostatic potential at their N atoms. There is no vibrational, surface or interface energy.", "known_errors": ["The checks against measurements give mean differences, for r²SCAN+rVV10 unless another method is named. Our marks were set beforehand. A value's is in brackets, and changes between compositions or stresses have to be within 50% of their size, with 80% going the right way.", "The lattice constant a, against AlScN and GaScN films: 0.8% off on 13 values (mark 1%); the changes are 31% off; 9 of 9 go the right way. This met our marks.", "The ratio c/a, against AlScN, AlBN, GaScN and ZnMgO films: 0.9% off on 20 values (mark 1.5%); the changes are 33% off; 12 of 12 go the right way. This met our marks.", "The HSE06 gap, against AlScN, AlBN, AlYN and ZnMgO films: 12% off on 13 values (mark 10%); the changes are 39% off; 7 of 8 go the right way. This missed our marks.", "The dopant's share past which rock salt is lower than wurtzite, against where it first appears in films: 33% off on 4 values (mark 25%). This missed our marks. It's 49% against 35 to 40% in AlScN, 37% against 58% in ZnMgO, and 19% against 30% in AlCrN.", "Other dopants weren't checked, nor the effects of vacancies or strain.", "VASP's r²SCAN+rVV10 differs by 1% on 7 energies (of 339 meV per formula unit on average).", "In undoped crystals, on 33 energies (of 350 meV per formula unit on average), the differences from the RPA are 3% for r²SCAN+rVV10, 5% for r²SCAN, 9% for PBEsol, 6% for LDA and 4% for HSE06.", "A doped cell's stress-free phases are searched twice, the second time harder. So a lower form may remain.", "Another quasi-random arrangement of the dopants changed 36 energies between phases by 5% on average, and 27 meV per formula unit at most."], "energy_over_the_wurtzite_phase_meV_per_formula_unit": {"layered hexagonal (held flat)": {"r²SCAN+rVV10": 230.8, "r²SCAN": 240.1, "PBEsol": 186.7, "LDA": 185.6, "HSE06": 229.2, "methods_agree_on_the_sign": "yes"}, "rock salt": {"r²SCAN+rVV10": 358.1, "r²SCAN": 401.0, "PBEsol": 260.6, "LDA": 251.5, "HSE06": 362.9, "methods_agree_on_the_sign": "yes"}, "zinc blende": {"r²SCAN+rVV10": 78.6, "r²SCAN": 78.4, "PBEsol": 73.2, "LDA": 74.5, "HSE06": 83.4, "methods_agree_on_the_sign": "yes"}}, "lowest_of_these": {"r²SCAN+rVV10": "wurtzite", "r²SCAN": "wurtzite", "PBEsol": "wurtzite", "LDA": "wurtzite", "HSE06": "wurtzite"}, "changes": {"from": "AlN, stress-free", "the layered hexagonal (held flat) phase's energy over the wurtzite phase's, in meV per formula unit": {"r²SCAN+rVV10": 13.4, "r²SCAN": 12.7, "PBEsol": 2.0, "LDA": 4.4, "HSE06": 13.3, "methods_agree_on_the_sign": "too close to tell"}, "the rock salt phase's energy over the wurtzite phase's, in meV per formula unit": {"r²SCAN+rVV10": 57.2, "r²SCAN": 58.8, "PBEsol": 51.9, "LDA": 57.5, "HSE06": 72.5, "methods_agree_on_the_sign": "yes"}, "the zinc blende phase's energy over the wurtzite phase's, in meV per formula unit": {"r²SCAN+rVV10": 30.7, "r²SCAN": 30.1, "PBEsol": 28.7, "LDA": 29.4, "HSE06": 31.1, "methods_agree_on_the_sign": "yes"}, "the wurtzite phase's gap, in eV": {"r²SCAN+rVV10": -0.89, "r²SCAN": -0.89, "PBEsol": -0.76, "LDA": -0.85, "HSE06": -0.89, "methods_agree_on_the_sign": "yes"}, "the wurtzite phase's last filled and first empty levels, in eV": {"HSE06": [0.12, -0.77]}}, "phases": {"wurtzite": {"search": "PET-MAD relaxed 51 starts, of which 51 kept this phase, and r²SCAN+rVV10 refined 2.", "r²SCAN+rVV10": {"a_A": 3.218, "c_A": 5.067, "c_over_a": 1.575, "mean_u": 0.3865, "least_and_most_buckling_of_a_column_A": [0.22, 0.69], "volume_per_cation_site_A3": 22.71, "by_element": {"Al": {"coordination": 4.0, "bond_A": 1.906, "bader_charge_e": 2.49}, "Er": {"coordination": 4.0, "bond_A": 2.189, "bader_charge_e": 1.9}, "N": {"coordination": 3.7, "bond_A": 1.923, "bader_charge_e": -2.39}}}, "r²SCAN": {"a_A": 3.222, "c_A": 5.077}, "PBEsol": {"a_A": 3.225, "c_A": 5.067}, "LDA": {"a_A": 3.199, "c_A": 5.024}, "gap_eV": {"r²SCAN+rVV10": 4.0, "r²SCAN": 4.01, "PBEsol": 3.35, "LDA": 3.57, "HSE06": 4.74}}, "layered hexagonal (held flat)": {"r²SCAN+rVV10": {"a_A": 3.392, "c_A": 4.358, "c_over_a": 1.285, "mean_u": 0.5, "least_and_most_buckling_of_a_column_A": [0.0, 0.0], "volume_per_cation_site_A3": 21.71, "by_element": {"Al": {"coordination": 4.3, "bond_A": 1.958, "bader_charge_e": 2.51}, "Er": {"coordination": 4.9, "bond_A": 2.202, "bader_charge_e": 1.89}, "N": {"coordination": 4.2, "bond_A": 1.98, "bader_charge_e": -2.41}}}, "r²SCAN": {"a_A": 3.396, "c_A": 4.369}, "PBEsol": {"a_A": 3.403, "c_A": 4.346}, "LDA": {"a_A": 3.377, "c_A": 4.304}, "gap_eV": {"r²SCAN+rVV10": 2.58, "r²SCAN": 2.62, "PBEsol": 2.15, "LDA": 2.06, "HSE06": 3.34}, "last_filled_and_first_empty_levels'_shifts_from_the_wurtzite_phase_eV": {"HSE06": [1.27, -0.14]}}, "rock salt": {"search": "PET-MAD relaxed 51 starts, of which 51 kept this phase, and r²SCAN+rVV10 refined 2.", "r²SCAN+rVV10": {"a_A": 4.218, "volume_per_cation_site_A3": 18.76, "by_element": {"Al": {"coordination": 5.6, "bond_A": 2.051, "bader_charge_e": 2.52}, "Er": {"coordination": 5.8, "bond_A": 2.247, "bader_charge_e": 1.91}, "N": {"coordination": 5.4, "bond_A": 2.073, "bader_charge_e": -2.42}}}, "r²SCAN": {"a_A": 4.225}, "PBEsol": {"a_A": 4.221}, "LDA": {"a_A": 4.186}, "gap_eV": {"r²SCAN+rVV10": 2.5, "r²SCAN": 2.56, "PBEsol": 1.95, "LDA": 1.88, "HSE06": 3.25}, "last_filled_and_first_empty_levels'_shifts_from_the_wurtzite_phase_eV": {"HSE06": [1.07, -0.42]}}, "zinc blende": {"search": "PET-MAD relaxed 51 starts, of which 51 kept this phase, and r²SCAN+rVV10 refined 2.", "r²SCAN+rVV10": {"a_A": 4.501, "volume_per_cation_site_A3": 22.79, "by_element": {"Al": {"coordination": 4.0, "bond_A": 1.908, "bader_charge_e": 2.48}, "Er": {"coordination": 4.0, "bond_A": 2.183, "bader_charge_e": 1.87}, "N": {"coordination": 3.7, "bond_A": 1.926, "bader_charge_e": -2.38}}}, "r²SCAN": {"a_A": 4.507}, "PBEsol": {"a_A": 4.508}, "LDA": {"a_A": 4.471}, "gap_eV": {"r²SCAN+rVV10": 3.4, "r²SCAN": 3.44, "PBEsol": 2.87, "LDA": 2.89, "HSE06": 4.11}, "last_filled_and_first_empty_levels'_shifts_from_the_wurtzite_phase_eV": {"HSE06": [-0.04, -0.68]}}}, "r²SCAN+rVV10_structure_of_the_wurtzite_phase": {"cell_A": [[9.653, 0.0, 0.0], [0.0, 11.146, 0.0], [0.0, 0.0, 10.133]], "fractional_positions": {"Al": "0.0027 0.0005 0.9998; 0.1623 0.2470 0.9981; 0.9973 0.1617 0.2480; 0.1610 0.4082 0.2460; 0.9926 0.0002 0.5007; 0.1550 0.2509 0.4981; 0.9969 0.1660 0.7494; 0.1605 0.4089 0.7538; 0.0089 0.5045 0.9953; 0.1580 0.7553 0.0032; 0.0042 0.6750 0.2495; 0.1563 0.9243 0.2472; 0.9941 0.4996 0.5079; 0.1529 0.7577 0.5021; 0.9954 0.6684 0.7501; 0.1563 0.9216 0.7548; 0.3279 0.9992 0.0020; 0.4991 0.2513 0.0060; 0.3287 0.1744 0.2449; 0.5080 0.4009 0.2503; 0.5061 0.2437 0.4940; 0.3285 0.1587 0.7533; 0.3298 0.4898 0.0141; 0.4974 0.7531 0.9982; 0.5048 0.9263 0.2542; 0.5106 0.7551 0.5108; 0.4992 0.9196 0.7508; 0.8337 0.2515 0.9937; 0.6710 0.1601 0.2557; 0.6753 0.9972 0.5028; 0.8335 0.2494 0.5065; 0.6681 0.1638 0.7435; 0.8405 0.4189 0.7538; 0.6650 0.4996 0.9985; 0.8449 0.7506 0.9968; 0.8405 0.9198 0.2549; 0.6774 0.5005 0.5119; 0.8353 0.7493 0.5074; 0.6766 0.6728 0.7539; 0.8414 0.9146 0.7471", "Er": "0.3303 0.0042 0.4904; 0.5053 0.4020 0.7481; 0.3279 0.6723 0.2379; 0.3290 0.4916 0.4793; 0.3264 0.6713 0.7493; 0.6695 0.0020 0.9927; 0.8446 0.4131 0.2466; 0.6697 0.6734 0.2466", "N": "0.9975 0.0042 0.1879; 0.1575 0.2462 0.1857; 0.9942 0.1634 0.4401; 0.1309 0.4057 0.4300; 0.9975 0.0053 0.6891; 0.1627 0.2449 0.6910; 0.9979 0.1652 0.9376; 0.1667 0.4113 0.9432; 0.0276 0.5178 0.1797; 0.1471 0.7694 0.1857; 0.9966 0.6632 0.4413; 0.1406 0.9130 0.4320; 0.0035 0.5009 0.6975; 0.1393 0.7654 0.6877; 0.0041 0.6659 0.9364; 0.1649 0.9189 0.9442; 0.3305 0.0057 0.2012; 0.5052 0.2382 0.1931; 0.3283 0.1963 0.4298; 0.5314 0.4051 0.4433; 0.3259 0.9946 0.7067; 0.4955 0.2162 0.6771; 0.3325 0.1670 0.9451; 0.4951 0.4164 0.9619; 0.3356 0.4712 0.2083; 0.5003 0.7782 0.1779; 0.3323 0.6916 0.4658; 0.5224 0.9110 0.4404; 0.3155 0.4857 0.6918; 0.5217 0.7604 0.6958; 0.3278 0.6604 0.9771; 0.4787 0.9101 0.9346; 0.6726 0.9991 0.2091; 0.8319 0.2279 0.1804; 0.6731 0.1620 0.4450; 0.8341 0.4149 0.4639; 0.6728 0.9978 0.6996; 0.8330 0.2516 0.6949; 0.6630 0.1914 0.9277; 0.8392 0.4200 0.9482; 0.6526 0.4899 0.1813; 0.8546 0.7633 0.1830; 0.6698 0.6643 0.4631; 0.8349 0.9127 0.4459; 0.6869 0.5108 0.6996; 0.8369 0.7518 0.6941; 0.6695 0.6697 0.9483; 0.8565 0.9078 0.9318"}}, "run_times": ["one phase's search with PET-MAD, and its r²SCAN+rVV10 relaxations in our DFT code, 3 runs (96 atoms): 157 to 169 s each on 4 vCPUs (AMD EPYC).", "one phase's search with PET-MAD, and its r²SCAN+rVV10 relaxations in our DFT code, 3 runs (96 atoms): 138 to 288 s each on 8 vCPUs (AMD EPYC).", "one route's r²SCAN+rVV10 relaxations and elastic bands in our DFT code, with starts and steps from PET-MAD (96 atoms): 667 s on 4 vCPUs (AMD EPYC).", "r²SCAN+rVV10 single points in our DFT code, with a search for lower electronic states and Bader charges (96 atoms): 328 s on 16 vCPUs (AMD EPYC).", "the phases, bands and saddle relaxed again in r²SCAN, in our DFT code, with steps from PET-MAD (96 atoms): 408 s on 8 vCPUs (AMD EPYC).", "r²SCAN single points in our DFT code, with a search for lower electronic states (96 atoms): 95 s on 16 vCPUs (AMD EPYC).", "the phases, bands and saddle relaxed again in PBEsol, in our DFT code, with steps from PET-MAD (96 atoms): 371 s on 8 vCPUs (AMD EPYC).", "PBEsol single points in our DFT code, with a search for lower electronic states (96 atoms): 91 s on 16 vCPUs (AMD EPYC).", "the phases, bands and saddle relaxed again in LDA, in our DFT code, with steps from PET-MAD (96 atoms): 359 s on 8 vCPUs (AMD EPYC).", "LDA single points in our DFT code, with a search for lower electronic states (96 atoms): 81 s on 16 vCPUs (AMD EPYC).", "HSE06 single points in our DFT code, with a search for lower electronic states (96 atoms): 36 s on one H200."]}